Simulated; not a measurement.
{"formula": "Ca6Sn2Ge", "space_group": "P-62m", "property": "relaxed structure and formation energy", "method": {"name": "r²SCAN", "program": "dft", "known_error": "On alloys and other crystals with few anions or none in our tests, it missed measured formation enthalpies by 0.05 eV per atom and volumes by 1.5% on average. Its competing phases and elements may have used one too. Put on one zero, their energies agreed within 0.13 meV per atom in nine of ten, but about one magnetic run in fifty ended in another state."}, "notes": ["A learned potential took the relaxation's first steps, and DFT finished it. No distortion of lower symmetry was looked for, except any that an order of spins or orbitals brings, so the crystal may be unstable against one.", "The values with spin–orbit coupling rest on a further run, with no atom moved. All the others leave it out.", "The hull is built from a list of measured and predicted phases of these elements, in the same method. Most of those were relaxed by a learned potential and then loosely by DFT, which in a few left the potential's cell as it was.", "A label such as Ca1 counts that element's sites, in the structure's order.", "The formation energy is relative to fcc Ca, grey Sn and diamond Ge.", "Our list of phases has no other structure of this formula, so none was compared.", "r²SCAN puts grey tin, the reference for Sn, about 0.1 eV per atom too far below white tin, the metal (against the real difference in Mehl et al., arXiv:2010.07168). So a metal's formation energy can be about 0.1 eV too high for each Sn atom, as our fit to measured intermetallics also finds, with a wide scatter. That changes its energy above the hull only where elemental Sn is a competing phase."], "caution": "Some of these results are doubtful; see the notes after them.", "structure": {"cell": {"a": 8.243, "c": 4.709}, "sites": [["Ca", "3f", 0.2473, 0, 0], ["Ca", "3g", 0.5864, 0, 0.5], ["Sn", "2c", "1/3", "2/3", 0], ["Ge", "1b", 0, 0, 0.5]], "relaxed_in": "r²SCAN", "before_relaxation": {"source": "a calculated one from the Alexandria database", "space_group": "P-62m", "cell": {"a": 8.29, "c": 4.706}, "sites": [["Ca", "3f", 0.2468, 0, 0], ["Ca", "3g", 0.5865, 0, 0.5], ["Sn", "2c", "1/3", "2/3", 0], ["Ge", "1b", 0, 0, 0.5]]}}, "values": {"formation_energy_eV_per_atom": -0.718, "energy_above_hull_meV_per_atom": 34, "cohesive_energy_eV_per_atom": 3.26, "band_gap_eV": 0.06, "gap_is_direct": false, "least_direct_gap_eV": 0.15, "density_g_per_cm3": 3.3, "volume_Å3_per_atom": 30.79, "magnetic_order": "none", "formation_energy_with_spin_orbit_eV_per_atom": -0.719, "band_gap_with_spin_orbit_eV": 0.0, "dimensions_of_bonding": 3, "is_polar": false, "nearest_neighbours_Å": {"Ca–Ge": 3.11, "Ca–Sn": 3.16}, "neighbours": {"Ca1": "2 Ge at 3.11 Å, 2 Sn at 3.16 Å and 8 Ca (2 at 3.53, 2 at 3.65 and 4 at 3.79 Å)", "Ca2": "1 Ge at 3.41 Å, 4 Sn at 3.42 Å and 6 Ca (2 at 3.65 and 4 at 3.79 Å)", "Sn": "9 Ca (3 at 3.16 and 6 at 3.42 Å) [tricapped trigonal prism]", "Ge": "9 Ca (6 at 3.11 and 3 at 3.41 Å) [tricapped trigonal prism]"}, "lowest_mixture_of_other_formulas": [{"formula": "Ca2Sn", "space_group": "Pnma", "share_of_atoms": 0.667, "formation_energy_eV_per_atom": -0.766, "structure_is_from": "the Materials Project"}, {"formula": "Ca2Ge", "space_group": "Pnma", "share_of_atoms": 0.333, "formation_energy_eV_per_atom": -0.723, "structure_is_from": "the Materials Project"}], "energy_above_that_mixture_meV_per_atom": 34}, "notes_on_the_results": {"notes": ["With a gap as narrow as this crystal's, r²SCAN can put the wrong valley lowest, as it does in Ge.", "No moments survive from a start with parallel spins.", "The band gap is indirect, from Γ to A. The least direct gap lies at Γ.", "With spin–orbit coupling any gap is at most 0.05 eV.", "In r²SCAN, a gap as narrow as this crystal's is often half the real one, or less."]}, "run_times": {"relaxation_and_ground_state": ["The learned potential PET-MAD, first guess at the structure, which DFT may not use (9 atoms): 12 s on 4 vCPUs (AMD EPYC).", "r²SCAN single point, 5 runs (9 atoms): from 12 s (112 k-points) to 24 s (396 k-points) on 4 vCPUs (AMD EPYC), summing to 88 s.", "r²SCAN relaxation (9 atoms, 96 k-points, 4 steps): 21 s on 4 vCPUs (AMD EPYC).", "r²SCAN relaxation (9 atoms, 200 k-points, 3 steps): 8 s on 16 vCPUs (AMD EPYC).", "r²SCAN single point with band energies (9 atoms, 225 k-points, bands at 89 k-points): 16 s on 16 vCPUs (AMD EPYC).", "r²SCAN single point with band energies (9 atoms, 225 k-points, bands at 6 k-points): 18 s on 4 vCPUs (AMD EPYC).", "r²SCAN+SOC single point with band energies (9 atoms, 112 k-points, bands at 8 k-points): 18 s on 16 vCPUs (AMD EPYC).", "Together these used 20 vCPU-minutes."]}}